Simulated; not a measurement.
{"formula": "Ta3RuPt2", "space_group": "Pmma", "property": "plasma frequency and Fermi velocity", "method": {"name": "r²SCAN", "program": "The DFT code and BoltzTraP2 26.3.1", "known_error": "In our tests on 28 metals, its plasma frequencies missed the measured ones by 13% in the median and were mostly too high, most of all in the magnets Fe and FeSn, at 1.7 and 2.6 times the measured."}, "notes": ["BoltzTraP2 interpolated the bands from 1280 irreducible k-points. The sums over the Fermi surface are at 300 K, without spin–orbit coupling. The plasma frequency is Drude's, unscreened. All electrons are taken to have one mean free path λ, which isn't calculated. Correlations that make electrons heavier are left out."], "structure": {"cell": {"a": 13.797, "b": 2.847, "c": 4.9}, "sites": [["Ta", "2e", 0.25, 0, 0.0353], ["Ta", "4i", 0.0896, 0, 0.6611], ["Ru", "2f", 0.25, 0.5, 0.5262], ["Pt", "4j", 0.0807, 0.5, 0.1665]], "relaxed_in": "r²SCAN", "starting_structure": "a calculated one from the Open Quantum Materials Database"}, "values": {"plasma_frequency_eV": 4.58, "rms_fermi_velocity_1e5_m_per_s": 3.86, "resistivity_times_mean_free_path_1e-16_ohm_m2": 9.81, "lowest_plasma_frequency_eV": 3.52, "highest_plasma_frequency_eV": 5.5, "resistivity_times_mean_free_path_along_best_axis_1e-16_ohm_m2": 6.71, "resistivity_times_mean_free_path_along_worst_axis_1e-16_ohm_m2": 16.0}, "ground_state": {"method": "r²SCAN", "program": "dft", "energy_above_hull_meV_per_atom": 70, "magnetic_order": "none"}, "notes_on_the_results": {"notes": ["The plasma frequency is 5.50 eV along b, 4.50 along c and 3.52 along a, with a root mean square of 4.58. On their own k-mesh, these sums have 0.87 states per eV and atom at the Fermi level.", "The resistivity times λ is 6.71 × 10⁻¹⁶ Ω m² along b, 10.6 along c and 16.0 along a, with a harmonic mean of 9.81."]}, "run_times": {"this_property": ["r²SCAN single point with band energies, 8 runs (12 atoms, 224 k-points): from 11 s (bands at 82 k-points) to 31 s (bands at 320 k-points) on 16 vCPUs (AMD EPYC), summing to 2.8 min.", "BoltzTraP2, band interpolation and Boltzmann transport, 4 runs (12 atoms, 13 bands): from 4 s (200 irreducible k-points) to 12 s (1,280 irreducible k-points) on 4 vCPUs (AMD EPYC), summing to 27 s.", "Together these used 47 vCPU-minutes."]}}